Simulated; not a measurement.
{"formula": "SrMgZn17", "space_group": "R3m", "property": "Bader charges", "method": {"name": "r²SCAN, with Bader's analysis of the density", "program": "our DFT code", "known_error": "In our tests on over 100 crystals, our DFT code's and VASP's mean charges of an element differed by 0.01 e in the median, and by about 0.3 e at most, in perchlorates, where our DFT code's match a calculation with all the electrons."}, "notes": ["Sites are numbered by element in the order of the structure's list, and are given only where an element's atoms differ by 0.05 e or more.", "A Bader charge is not an oxidation state: in a salt it's usually smaller, and in an alloy it also counts how the atoms share the space.", "Our own script averages the atoms' charges, and gives any maximum of the density on a bond between two like atoms of a non-metal or metalloid to those atoms.", "Electrons between the atoms, as in an electride, count as an atom's unless the density has a maximum there."], "structure": {"cell": {"a": 8.951, "c": 13.021}, "sites": [["Sr", "3a", 0, 0, 0.0001], ["Mg", "3a", 0, 0, 0.3082], ["Zn", "3a", 0, 0, 0.5523], ["Zn", "3a", 0, 0, 0.7543], ["Zn", "9b", 0.1675, 0.8325, 0.1455], ["Zn", "9b", 0.1706, 0.8294, 0.4961], ["Zn", "9b", 0.172, 0.828, 0.8392], ["Zn", "18c", 0.0385, 0.3665, 0.3266]], "relaxed_in": "r²SCAN", "starting_structure": "a calculated one from the Alexandria database"}, "values": {"mean_charges_e": {"Sr": 1.27, "Mg": 1.58, "Zn": -0.17}, "charges_of_unlike_sites_e": {"Zn1": -0.11, "Zn2": -0.06, "Zn3": -0.19, "Zn4": -0.13, "Zn5": -0.25, "Zn6": -0.16}, "mean_basin_volumes_Å3": {"Sr": 17.6, "Mg": 7.6, "Zn": 16.2}}, "ground_state": {"method": "r²SCAN", "program": "our DFT code", "energy_above_hull_meV_per_atom": 86, "magnetic_order": "none"}, "run_times": {"this_property": ["Our DFT code, r²SCAN single point with Bader charges (19 atoms, 400 k-points): 59 s on 16 vCPUs (Intel Xeon)."]}}